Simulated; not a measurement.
{"formula": "Ca4Pd2Au3", "space_group": "P-3m1", "property": "Bader charges", "method": {"name": "r²SCAN, with Bader's analysis of the density", "program": "our DFT code", "known_error": "In our tests on over 100 crystals, our DFT code's and VASP's mean charges of an element differed by 0.01 e in the median, and by about 0.3 e at most, in perchlorates, where our DFT code's match a calculation with all the electrons."}, "notes": ["Sites are numbered by element in the order of the structure's list, and are given only where an element's atoms differ by 0.05 e or more.", "A Bader charge is not an oxidation state: in a salt it's usually smaller, and in an alloy it also counts how the atoms share the space.", "Our own script averages the atoms' charges, and gives any maximum of the density on a bond between two like atoms of a non-metal or metalloid to those atoms.", "Electrons between the atoms, as in an electride, count as an atom's unless the density has a maximum there.", "The values leave out spin–orbit coupling."], "values": {"mean_charges_e": {"Ca": 1.36, "Pd": -1.19, "Au": -1.02}, "charges_of_unlike_sites_e": {"Au1": -1.34, "Au2": -0.86}, "mean_basin_volumes_Å3": {"Ca": 13.7, "Pd": 28.7, "Au": 28.6}}, "structure": {"cell": {"a": 4.877, "c": 9.62}, "sites": [["Ca", "2c", 0, 0, 0.3322], ["Ca", "2d", "1/3", "2/3", 0.1133], ["Pd", "2d", "1/3", "2/3", 0.7938], ["Au", "1a", 0, 0, 0], ["Au", "2d", "1/3", "2/3", 0.4969]], "relaxed_in": "r²SCAN", "starting_structure": "a calculated one from the Alexandria database"}, "ground_state": {"method": "r²SCAN", "program": "our DFT code", "energy_above_hull_meV_per_atom": 113, "magnetic_order": "none"}, "run_times": {"this_property": ["Our DFT code, r²SCAN single point with Bader charges (9 atoms, 500 k-points): 27 s on 4 vCPUs (Intel Xeon)."]}}